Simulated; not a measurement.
{"formula": "Hf3N4", "space_group": "C2/m", "property": "surface energy and band edges", "of": {"face": "(1 0 0)", "termination": "half a plane of Hf, with N at 1.22 Å beneath it as cut"}, "method": {"name": "r²SCAN on a slab, with HSE06 for the band edges that are marked so", "program": "dft", "known_error": "In our tests on ten faces, ionisation energies were on average 0.4 eV off in HSE06 and 0.8 in r²SCAN, and up to 1.1 and 1.7 too low (MgO), and seven faces' affinities 0.3 and 0.4 eV off on average, and up to 0.9 and 1.2; the surface energy is untested."}, "notes": ["The band edges are the crystal's own, and leave out the face's states in the gap.", "The cut leaves half of one plane on each side, and a face that ends in a whole plane can have very different values.", "The cut breaks 16.6 Hf–N (2.16 to 2.23 Å) bonds per nm², for the two new faces together.", "The slab is bare and stoichiometric. A learned potential (PET-OMat) chose its cut and starting positions, from which r²SCAN relaxed it, with its middle held. A reconstruction may have been missed.", "The values leave out spin–orbit coupling.", "The remaining notes are on the crystal's structure and ground state.", "The gap in r²SCAN is typically 20 to 30% too narrow, by our tests."], "caution": "Some of these results are doubtful; see the notes after them.", "structure": {"cell": {"a": 10.579, "b": 3.201, "c": 5.631, "beta": 105.48}, "sites": [["Hf", "2a", 0, 0, 0], ["Hf", "4i", 0.2272, 0, 0.7262], ["N", "4i", 0.1547, 0, 0.3401], ["N", "4i", 0.3799, 0, 0.1098]], "relaxed_in": "r²SCAN", "starting_structure": "a calculated one from the Open Quantum Materials Database", "slab": {"atoms": 56, "thickness_A": 20.4, "surface_cell": {"a": 5.63, "b": 6.4, "gamma": 90.0}}}, "values": {"surface_energy_J_per_m2": 1.92, "ionisation_energy_eV": 2.37, "electron_affinity_eV": 1.08, "ionisation_energy_hse06_eV": 2.65, "electron_affinity_hse06_eV": 0.76, "gap_at_face_eV": 1.02, "empty_surface_states_below_conduction_bottom_eV": 0.28, "tensile_surface_stress_averaged_over_directions_N_per_m": -1.1, "outer_atoms_move_out_from_slab_middle_A": {"Hf": -0.32}}, "ground_state": {"method": "r²SCAN", "program": "dft", "energy_above_hull_meV_per_atom": 0, "magnetic_order": "none"}, "notes_on_the_results": {"notes": ["The lowest of the face's empty states lies only 1.36 eV under the vacuum level, and so may reach well outside the face."]}, "run_times": {"this_property": ["The learned potential PET-OMat, first guess at the structure, which DFT may not use (7 atoms): 9 s on 4 vCPUs (AMD EPYC).", "The learned potential PET-OMat, screening and relaxations of candidate slabs, 3 runs (at most 128 atoms): from 31 s (1 face) to 2.4 min (13 faces) on 16 vCPUs (AMD EPYC), summing to 3.6 min.", "r²SCAN relaxation in a fixed cell, 6 runs (cell with vacuum): from 13 s (21 atoms, 15 k-points, 6 steps) to 28 s (42 atoms, 10 k-points, 5 steps) on 16 vCPUs (AMD EPYC), summing to 2.0 min.", "r²SCAN single point, 7 runs: from 8 s (7 atoms, 168 k-points) to 40 s (28 atoms, 21 k-points, cell with vacuum) on 4 vCPUs (AMD EPYC), summing to 2.2 min.", "r²SCAN single point, 5 runs (cell with vacuum): from 13 s (42 atoms, 6 k-points) to 35 s (56 atoms, 16 k-points) on 16 vCPUs (AMD EPYC), summing to 1.9 min.", "r²SCAN single point with band energies, 3 runs (cell with vacuum): from 31 s (28 atoms, 28 k-points, bands at 53 k-points) to 83 s (56 atoms, 16 k-points, bands at 29 k-points) on 16 vCPUs (AMD EPYC), summing to 2.6 min.", "r²SCAN single point with band energies, 2 runs (7 atoms, bands at 1 k-point): 6 s (80 k-points) and 8 s (196 k-points) on 4 vCPUs (AMD EPYC).", "HSE06 single point with band energies (7 atoms, 196 k-points, bands at 4 k-points): 19 s on 16 vCPUs (AMD EPYC).", "HSE06 single point, 3 runs (cell with vacuum): from 47 s (21 atoms, 16 k-points) to 83 s (42 atoms, 6 k-points) on 16 vCPUs (AMD EPYC), summing to 3.1 min.", "Together these used 3.8 vCPU-hours.", "These runs were for 3 cuts of its faces together."]}}